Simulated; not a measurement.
{"formula": "MgTiPd4Zn2", "space_group": "P4/mmm", "property": "plasma frequency and Fermi velocity", "method": {"name": "r²SCAN", "program": "The DFT code and BoltzTraP2 26.3.1", "known_error": "In our tests on 28 metals, its plasma frequencies missed the measured ones by 13% in the median and were mostly too high, most of all in the magnets Fe and FeSn, at 1.7 and 2.6 times the measured."}, "notes": ["BoltzTraP2 interpolated the bands from 1056 irreducible k-points. The sums over the Fermi surface are at 300 K, without spin–orbit coupling. The plasma frequency is Drude's, unscreened. All electrons are taken to have one mean free path λ, which isn't calculated. Correlations that make electrons heavier are left out."], "structure": {"cell": {"a": 4.477, "c": 5.863}, "sites": [["Mg", "1a", 0, 0, 0], ["Ti", "1d", 0.5, 0.5, 0.5], ["Pd", "4i", 0, 0.5, 0.2514], ["Zn", "1b", 0, 0, 0.5], ["Zn", "1c", 0.5, 0.5, 0]], "relaxed_in": "r²SCAN", "starting_structure": "a calculated one from the Open Quantum Materials Database"}, "values": {"plasma_frequency_eV": 4.92, "rms_fermi_velocity_1e5_m_per_s": 5.11, "resistivity_times_mean_free_path_1e-16_ohm_m2": 11.3, "lowest_plasma_frequency_eV": 3.75, "highest_plasma_frequency_eV": 5.41, "resistivity_times_mean_free_path_along_best_axis_1e-16_ohm_m2": 9.23, "resistivity_times_mean_free_path_along_worst_axis_1e-16_ohm_m2": 20.7}, "ground_state": {"method": "r²SCAN", "program": "dft", "energy_above_hull_meV_per_atom": 22, "magnetic_order": "none"}, "notes_on_the_results": {"notes": ["The plasma frequency is 5.41 eV in the ab plane and 3.75 along c, with a root mean square of 4.92. On their own k-mesh, these sums have 0.52 states per eV and atom at the Fermi level.", "The resistivity times λ is 9.23 × 10⁻¹⁶ Ω m² in the ab plane and 20.7 along c, with a harmonic mean of 11.3."]}, "run_times": {"this_property": ["r²SCAN single point with band energies, 2 runs (8 atoms, 392 k-points): 15 s (bands at 75 k-points) and 17 s (bands at 168 k-points) on 4 vCPUs (AMD EPYC).", "r²SCAN single point with band energies, 5 runs (8 atoms, 392 k-points): from 10 s (bands at 432 k-points) to 14 s (bands at 320 k-points) on 16 vCPUs (AMD EPYC), summing to 63 s.", "BoltzTraP2, band interpolation and Boltzmann transport, 4 runs (8 atoms, 5 bands): from 5 s (75 irreducible k-points) to 12 s (1,056 irreducible k-points) on 4 vCPUs (AMD EPYC), summing to 28 s.", "Together these used 21 vCPU-minutes."]}}